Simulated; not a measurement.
{"formula": "Rb5LiO2Te", "space_group": "P4/mmm", "property": "point defect", "of": {"defect": "Te vacancy"}, "method": {"name": "r²SCAN+rVV10 supercell at one k-point, searched from several starting structures in PBEsol, corrected for its size, and set against HSE06's band edges", "program": "VASP 6.6.1, with our DFT code for the band edges and the permittivity, and pydefect 0.10.1 for the correction", "known_error": "Seven anion vacancies' levels were 0.6 eV from measured ones on average; formation energies were 0.5 eV off for Schottky and Frenkel pairs, nearly all in halides, and a like calculation of neutral oxygen vacancies was 0.8 eV off."}, "notes": ["Charges from +2 to 0 were calculated, in a supercell of 54 atoms whose images lie 12.3 Å apart. There, at one mean-value k-point, away from Γ, VASP relaxed six defect structures with PBEsol, and then, with r²SCAN+rVV10, the best at each charge that the defect held. A relaxation stops, often at its first step in the second functional, once it is predicted to gain under 4 meV more in the first or 8 meV in the second, and that gain is counted. One that runs out of steps may have up to 50 meV left. The size correction (after Kumagai and Oba) uses a static permittivity of 7.4 to 7.7 by axis.", "The remaining notes are on the crystal's structure and ground state.", "Without spin–orbit coupling, a narrow gap in r²SCAN+rVV10 of a compound of Sb, Te, Hg or Tl can be too wide as well as too narrow."], "caution": "Some of these results are doubtful; see the notes after them.", "structure": {"cell": {"a": 5.541, "c": 9.422}, "sites": [["Rb", "1a", 0, 0, 0], ["Rb", "4i", 0, 0.5, 0.2624], ["Li", "1b", 0, 0, 0.5], ["O", "2g", 0, 0, 0.3127], ["Te", "1c", 0.5, 0.5, 0]], "relaxed_in": "r²SCAN+rVV10", "starting_structure": "a calculated one from the Alexandria database"}, "values": {"host_band_gap_eV": 1.95, "stable_charges": [2, 1, 0], "further_charges_may_be_stable": true, "transition_levels": [{"charges": "+2/+1", "above_valence_band_eV": 0.56, "below_conduction_band_eV": 1.39}, {"charges": "+1/0", "above_valence_band_eV": null, "below_conduction_band_eV": null}], "formation_energy_with_fermi_level_at_valence_band_top_eV": {"+2": -1.78, "+1": -1.21, "0": null}, "formation_energy_with_fermi_level_in_mid_gap_eV": -0.24, "growth_for_these_energies": {"favours_the_defect": "most", "chemical_potentials_from_elements_at_0_K_eV": {"Te": -3.73}, "in_equilibrium_with": ["the phases into which the crystal would decompose, in its place", "solid Rb₂O from the Materials Project", "solid Rb₆OTe₂ from Alexandria", "solid Rb₉O₂ from the Materials Project"]}, "opposite_growth": {"chemical_potentials_from_elements_at_0_K_eV": {"Te": -2.69}, "in_equilibrium_with": ["the phases into which the crystal would decompose, in its place", "solid Rb₂O from the Materials Project", "solid Rb₆OTe₂ from Alexandria", "solid Rb₆TeO₆ (structure by analogy)"], "adds_to_formation_energy_eV": 1.04}, "unpaired_electrons": {"+2": 0, "+1": 1, "0": 0}, "capture_of_a_carrier": {"charge_before": 2, "captures": "electron", "zero_phonon_line_eV": 1.39, "relaxation_energy_eV": 0.48, "mean_phonon_energy_meV": 17, "huang_rhys_factor": 27.9, "classical_barrier_to_nonradiative_capture_eV": 0.42, "emission_peak_if_radiative_eV": 0.9, "emission_width_at_300_K_eV": 0.38}}, "ground_state": {"method": "r²SCAN+rVV10", "program": "our DFT code", "energy_above_hull_meV_per_atom": 41, "magnetic_order": "none"}, "notes_on_the_results": {"notes": ["Aligned by the mean electrostatic potential, HSE06's valence-band top lies 0.60 eV below r²SCAN+rVV10's, and its conduction-band bottom 0.41 eV above r²SCAN+rVV10's, whose gap is 0.94 eV with the supercell's settings. These values leave out spin–orbit coupling, which hardly changes the ground state's gap. Unless it is said below, a deep level stays put while those edges move, so its depth changes by that edge's shift.", "It isn't clear whether one of its orbitals shifts with a band edge from r²SCAN to HSE06, which leaves its donor level and its acceptor level unsettled.", "At a charge of +2, its 12 nearest Rb (at first 3.71 to 3.92 Å away) move about 0.25 Å outwards. At a charge of +1, with one unpaired electron, its 12 nearest Rb (at first 3.71 to 3.92 Å away) move about 0.1 Å outwards. At a charge of 0, its 12 nearest Rb (at first 3.71 to 3.92 Å away) move about 0.1 Å outwards.", "These energies put the crystal 41 meV per atom above its competing phases of other formulas, so it is taken as level with them, which narrows the chemical potentials' range or fixes them.", "At a charge of +2 the defect can capture an electron from the conduction-band bottom, which frees 1.39 eV. The atoms then move, by 5.3 amu^½ Å in mass-weighted distance, and give 0.48 eV to phonons, so the emission peaks at 0.90 eV. Of that relaxation, 0.27 eV is the correction for the cell's size, mostly for the ions' polarisation beyond it. The motion and its forces are only those within the cell. By the forces that set off that motion, the phonons' mean energy is 17 meV, and so the Huang–Rhys factor is 28. That makes the band 0.22 eV wide at half its height in the cold, and 0.38 eV at 300 K. The two states' parabolas cross 0.42 eV up, which is the classical barrier to capture without light. Any error in HSE06's gap passes into these energies. Stiff modes rule the phonons' mean energy, so the Huang–Rhys factor is a lower bound. In our tests in GaN, this method's emission peaks were 0.15 to 0.9 eV too low.", "No run was made at a negative charge, since the search stops where PBEsol shows no level of the defect's own for more electrons, so such a state isn't ruled out.", "These numbers aren't settled, and are only for information. With the Fermi level at the valence-band top, the formation energy came out at 0.21 eV at a charge of 0. Counted from the valence-band top, the runs put the level (+1/0) at 1.42 eV.", "O₂ is taken as no richer than at 1000 K and 1 bar, and all else is at 0 K. With the Fermi level less than 1.21 eV above the valence-band top its energy is below zero, so it would form until it had pushed the Fermi level back.", "The level (+2/+1) lies inside r²SCAN's own valence band, and would leave the gap if it moved with that edge to HSE06's."]}, "run_times": {"this_property": ["Our DFT code, r²SCAN single point, 2 runs (9 atoms): 4 s (36 k-points) and 12 s (128 k-points) on 4 vCPUs.", "Our DFT code, r²SCAN single point with band energies, 3 runs (9 atoms): from 4 s (36 k-points, bands at 13 k-points) to 14 s (64 k-points, bands at 4 k-points) on 4 vCPUs, summing to 32 s.", "Our DFT code, HSE06 single point with band energies (9 atoms, 75 k-points, bands at 1 k-point): 70 s on 16 vCPUs (Intel Xeon).", "Our DFT code, r²SCAN DFPT Γ-point phonons, permittivity and Born charges with their ground state (9 atoms, 72 k-points, further k-points of its own for the field's response): 58 s on 16 vCPUs (AMD EPYC).", "pydefect, finite-size charge corrections, 8 runs: 2 to 4 s each on 4 vCPUs, summing to 22 s.", "Its runs, timed or not, include those on the perfect crystal, and any on an element, but not those behind its hull of competing phases."]}}